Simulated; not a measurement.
{"formula": "Li3ScF6", "space_group": "P-3c1", "property": "orbital make-up of the electronic states", "method": {"name": "r²SCAN, with Löwdin's projections of the states", "program": "our DFT code", "known_error": "In our tests on 61 crystals, our DFT code and VASP agreed within 0.05 eV on a centre and 1 point on a share nine times in ten, but another choice of orbitals often changes a share by 10 to 60% of itself, and typically moves a centre by 0.1 eV, or by 0.3 for an early metal's d and 0.7 for a metal's p."}, "notes": ["Our DFT code projects the states on free atoms' orbitals, made orthogonal by Löwdin's method, and our own script averages over energy, so counts and shares are approximate.", "A shell's centre is the mean energy of the middle 80% of its filled states, over all its element's atoms, and its marks are the means around their 10% and 90% points. Its count includes its share of the bonds, so a formally empty shell has one too.", "What a shell has below the lowest energy that is counted, as in the 2s bands of N, O and F, is left out, so its count can be short.", "Energies are from the valence-band top, and states are counted down to −12 eV. A shell may have gaps between its marks, so its centre is a mean and needn't be a level. Weight in a distant band can pull a mark far out, and the centre too.", "The shares of the highest filled and the lowest empty state are means over any states that are degenerate with them. Those within 0.3 eV can differ, since a flatter band nearby can outweigh that state.", "The rest of the states lies in shells that aren't named, such as most elements' outer s, or in no orbital, as between the atoms. Most metals' empty p shells aren't projected on, so their neighbours' counts and shares take in part of that weight.", "The d shell of Sc is wide enough to take in part of the neighbours' states, so its weight in the filled states can be too high.", "The remaining notes are on the crystal's structure and ground state.", "The gap of a halide in r²SCAN is typically 25 to 35% too narrow, by our tests."], "caution": "The crystal's structure or ground state is in some doubt; see the notes after the results.", "structure": {"cell": {"a": 8.728, "c": 9.386}, "sites": [["Li", "6f", 0.3037, 0, 0.25], ["Li", "12g", 0.0152, 0.3572, 0.5345], ["Sc", "2b", 0, 0, 0], ["Sc", "4d", "1/3", "2/3", 0.2599], ["F", "12g", 0.1099, 0.5395, 0.3794], ["F", "12g", 0.1092, 0.2286, 0.3907], ["F", "12g", 0.2145, 0.445, 0.1391]], "relaxed_in": "r²SCAN", "starting_structure": "a calculated one from the Materials Project"}, "values": {"filled_shells": {"Sc 3d": {"electrons_per_atom": 1.0, "centre_eV": -1.89, "lower_mark_eV": -2.5, "upper_mark_eV": -0.8}, "F 2p": {"electrons_per_atom": 5.7, "centre_eV": -1.14, "lower_mark_eV": -2.3, "upper_mark_eV": -0.2}}, "shares_within_0.3_eV_of_the_valence_band_top_percent": {"F 2p": 99, "the rest": 1}, "shares_within_0.3_eV_of_the_conduction_band_bottom_percent": {"Sc 3d": 90, "F 2p": 8, "the rest": 2}, "shares_of_the_highest_filled_state_percent": {"F 2p": 100}, "shares_of_the_lowest_empty_state_percent": {"Sc 3d": 87, "F 2p": 9, "the rest": 4}}, "ground_state": {"method": "r²SCAN", "program": "our DFT code", "energy_above_hull_meV_per_atom": 9, "magnetic_order": "none"}, "notes_on_the_results": {"notes": ["The remaining notes are on the crystal's structure and ground state.", "Learned potentials relaxed some other structures of this formula and put them higher, and DFT didn't calculate them, so one may still be lower."]}, "run_times": {"this_property": ["Our DFT code, r²SCAN single point with density of states (60 atoms, 48 k-points, 384-point k-mesh for the density of states): 71 s on 16 vCPUs (AMD EPYC)."]}}